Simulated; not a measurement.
{"formula": "C17H17NO4Zn", "space_group": "C2", "property": "point defect", "of": {"defect": "C vacancy", "site": ["C", "4c", 0.0239, 0.7485, 0.279]}, "method": {"name": "DD-RSH-CAM supercell at one k-point, with the atoms held where r²SCAN+rVV10 left them after a search in PBEsol, and corrected for its size", "program": "VASP 6.6.1, with our DFT code for the band gap and the permittivities, and pydefect 0.10.1 for the correction"}, "notes": ["Only the nearest neighbours are listed, so longer bonds may be left out.", "In our tests on nine oxides of Zn, Cd or main-group metals, DD-RSH-CAM's gap was always wider than the measured one, by 0.7 eV on average. So this gap may be too wide, and levels may lie nearer one edge or both than is given.", "The remaining notes are on the crystal's structure and ground state.", "The gap in r²SCAN+rVV10 is typically 20 to 30% too narrow, by our tests."], "caution": "Some of these results are doubtful; see the notes after them.", "structure": {"cell": {"a": 32.761, "b": 6.404, "c": 7.316, "beta": 90.54}, "sites": [["N", "4c", 0.1713, -0.0063, 0.1531], ["H", "4c", -0.0089, 0.7253, 0.2815], ["H", "4c", 0.0201, 0.0431, 0.1388], ["H", "4c", 0.0181, 0.3895, 0.7997], ["H", "4c", 0.0361, 0.064, 0.634], ["H", "4c", 0.038, 0.46, 0.4181], ["H", "4c", 0.072, 0.5922, 0.9595], ["H", "4c", 0.0937, 0.0997, 0.1354], ["H", "4c", 0.1065, 0.9314, 0.6452], ["H", "4c", 0.1123, 0.515, 0.4131], ["H", "4c", 0.1435, 0.4611, 0.9633], ["H", "4c", 0.1456, 0.813, 0.9369], ["H", "4c", 0.1568, 0.1338, 0.1605], ["H", "4c", 0.1623, 0.9002, 0.422], ["H", "4c", 0.17, 0.6964, 0.2669], ["H", "4c", 0.1818, 0.0299, 0.695], ["H", "4c", 0.1941, 0.2114, 0.8677], ["H", "4c", 0.2026, 0.5557, 0.514], ["Zn", "4c", 0.2328, 0.0557, 0.2352], ["C", "4c", 0.0239, 0.7485, 0.279], ["C", "4c", 0.0401, 0.927, 0.1997], ["C", "4c", 0.0494, 0.3346, 0.7994], ["C", "4c", 0.0501, 0.6005, 0.3557], ["C", "4c", 0.0593, 0.1509, 0.7083], ["C", "4c", 0.0821, 0.9585, 0.198], ["C", "4c", 0.0796, 0.4479, 0.8897], ["C", "4c", 0.0921, 0.6313, 0.3529], ["C", "4c", 0.0992, 0.0775, 0.7128], ["C", "4c", 0.1085, 0.8112, 0.2742], ["C", "4c", 0.1196, 0.3744, 0.8926], ["C", "4c", 0.1297, 0.187, 0.8067], ["C", "4c", 0.1541, 0.8453, 0.2847], ["C", "4c", 0.1716, 0.0945, 0.8252], ["C", "4c", 0.1718, 0.9145, 0.9654], ["C", "4c", 0.2106, 0.7873, 0.9394], ["C", "4c", 0.2212, 0.4267, 0.4618], ["O", "4c", 0.207, 0.3258, 0.3283], ["O", "4c", 0.2103, 0.6599, 0.8086], ["O", "4c", 0.2409, 0.8207, 0.0415], ["O", "4c", 0.2451, 0.8898, 0.4597]], "relaxed_in": "r²SCAN+rVV10", "starting_structure": "a measured one from the Crystallography Open Database"}, "values": {"host_band_gap_eV": 6.98, "stable_charges": [0, -2], "transition_levels": [{"charges": "0/-2", "above_valence_band_eV": 6.3, "below_conduction_band_eV": 0.68}]}, "ground_state": {"method": "r²SCAN+rVV10", "program": "our DFT code", "energy_above_hull_meV_per_atom": 150, "magnetic_order": "none"}, "notes_on_the_results": {"notes": ["Charges from +2 to −2 were calculated, in a supercell of 160 atoms whose images lie 9.7 Å apart. There, at one mean-value k-point, away from Γ, VASP relaxed ten defect structures with PBEsol, and then, with r²SCAN+rVV10, the best at each charge that the defect held. A relaxation stops, often at its first step in the second functional, once it is predicted to gain under 4 meV more in the first or 8 meV in the second, and that gain is counted. One that runs out of steps may have up to 50 meV left. The size correction (after Kumagai and Oba) uses a static permittivity of 3.2 to 3.5 by axis. Of two sites it is on the one that is lowest at a charge of 0, by 2.54 eV in PBEsol. Its other charges were started only there, and on another site its levels may differ. Of the 17 sites that C has, only three were calculated.", "VASP then ran DD-RSH-CAM on three of the defect's structures and on the perfect cell, with the atoms held. Those are the states that were stable in r²SCAN or might become so, and the hybrid hasn't tested any other charge. The valence-band top is the perfect cell's highest level, moved by r²SCAN's step from its k-point to the true top, and the gap of 7.0 eV is DD-RSH-CAM's by our DFT code. DD-RSH-CAM's share of exact exchange falls from 100% at short range to 38% at long range, which is the inverse of the crystal's electronic permittivity, and is half way between at 0.4 Å.", "As the Fermi level rises through the gap, the defect's charge goes from 0 to −2. (0/−2) lies 6.30 eV above the valence-band top and 0.68 eV below the conduction-band bottom. It takes more than one electron at once (negative U), and there the charge −1 lies 0.16 eV higher. No positive state was found to be stable in the gap.", "Counting from the valence-band top, the study from r²SCAN+rVV10's energies, in HSE06's gap of 5.1 eV, has no level in the gap.", "At a charge of 0, one H atom nearby moves 2.0 Å, into the empty site, and then has 1 C at 1.10 Å, while 2 other H atoms move 1.2 Å, and 3 atoms have between them formed 1 C–H bond of 1.10 Å and 1 C–C bond of 1.50 Å. At a charge of −2, one H atom nearby moves 1.6 Å away from the site, and then has 1 C at 1.12 Å, while one other H atom moves 1.3 Å towards the site, and 4 atoms have between them formed 1 C–H bond of 1.12 Å and 1 C–C bond of 1.41 Å.", "At a charge of −2, DD-RSH-CAM leaves a force of 0.8 eV/Å, net of any in the perfect cell, on an atom, so that state might gain up to some tenths of an eV by relaxing.", "It didn't settle on every site, so a lower one may have been missed.", "The remaining notes are on the crystal's structure and ground state.", "Its volume ends 6% smaller than in the measured structure from which it began. The calculation leaves out thermal and zero-point expansion."], "on_the_method": {"known_error": "This sort of defect wasn't checked systematically, but donors' levels deeper than 0.1 eV were 0.4 eV from measured ones on average, and anion vacancies' 0.2 eV."}}, "run_times": {"this_property": ["Our DFT code, r²SCAN DFPT permittivity and Born charges with their ground state (80 atoms, 20 k-points, further k-points of its own for the field's response): 73 s on 16 vCPUs (Intel Xeon).", "Our DFT code, RPA@r²SCAN dielectric matrix at one q-point with its ground state (80 atoms, 4 k-points, 3,201 empty bands, 100 eV screening cutoff): 17 min on 16 vCPUs (Intel Xeon).", "Our DFT code, DD-RSH-CAM single point (80 atoms, 9 k-points): 4.9 min on 16 vCPUs (Intel Xeon).", "Our DFT code, DD-RSH-CAM's screened stand-in single point with band energies (80 atoms, 9 k-points, bands at 2 k-points): 7.3 min on 16 vCPUs (Intel Xeon).", "Our DFT code, r²SCAN single point, 2 runs (80 atoms): 13 s (20 k-points) and 25 s (60 k-points) on 16 vCPUs (AMD EPYC).", "Our DFT code, r²SCAN single point with band energies, 3 runs (80 atoms): from 18 s (20 k-points, bands at 10 k-points) to 29 s (20 k-points, bands at 37 k-points) on 16 vCPUs, summing to 71 s.", "Our DFT code, HSE06 single point with band energies (80 atoms, 9 k-points, bands at 2 k-points): 5.7 min on 16 vCPUs (Intel Xeon).", "Our DFT code, r²SCAN DFPT Γ-point phonons, permittivity and Born charges with their ground state (80 atoms, 20 k-points, further k-points of its own for the field's response): 20 min on 16 vCPUs (Intel Xeon).", "pydefect, finite-size charge corrections, 11 runs: 2 to 3 s each on 4 vCPUs, summing to 27 s.", "Its runs, timed or not, include those on the perfect crystal, and the semilocal search for the defect's structures."]}}